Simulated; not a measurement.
{"formula": "Rb3K3CaBr8", "space_group": "R-3m", "property": "spin–orbit splittings at the band edges", "method": {"name": "r²SCAN with spin–orbit coupling", "program": "dft", "known_error": "In our tests on 11 semiconductors with no atom heavier than tellurium, r²SCAN's split-off energies were typically 5% under the measured ones (in Carrier and Wei, arXiv:cond-mat/0403409), while its gaps are usually too narrow, and its spin splittings have had only one test against measurement (Sakano et al., arXiv:1205.3005)."}, "notes": ["The bands, and so the gap, were made self-consistent with spin–orbit coupling, with no atom moved.", "The crystal has an inversion, which with time reversal keeps every level twofold, so no band's spins are split.", "The remaining notes are on the crystal's structure and ground state.", "The gap of a halide in r²SCAN+rVV10 is typically 25 to 35% too narrow, by our tests."], "caution": "Some of these results are doubtful; see the notes after them.", "values": {"r²SCAN_gap_without_the_coupling_eV": 5.17, "r²SCAN_gap_with_the_coupling_eV": 5.02, "valence_top_at": "Γ", "conduction_bottom_at": "Γ", "valence_spin_splitting_meV": 0, "valence_spin_splitting_coefficient_α_eV_Å": 0, "conduction_spin_splitting_meV": 0, "conduction_spin_splitting_coefficient_α_eV_Å": 0}, "structure": {"cell": {"a": 9.289, "c": 23.512}, "sites": [["Rb", "9d", 0.5, 0, 0.5], ["K", "9e", 0.5, 0, 0], ["Ca", "3a", 0, 0, 0], ["Br", "6c", 0, 0, 0.2545], ["Br", "18h", 0.149, 0.851, 0.0707]], "relaxed_in": "r²SCAN+rVV10", "starting_structure": "a calculated one from the Alexandria database"}, "ground_state": {"method": "r²SCAN+rVV10", "program": "dft", "energy_above_hull_meV_per_atom": 21, "magnetic_order": "none"}, "notes_on_the_results": {"notes": ["Without the coupling, the valence edge at Γ has three levels within 26 meV. With it, the second pair of levels there lies 16 meV lower than the first, and the third 264 meV lower. The closest fit to one threefold level has a split-off energy of 255 meV. That doesn't count as a value, since without the coupling another level lies only 233 meV beyond them, and may be among those pairs.", "Without the coupling, the conduction edge isn't a threefold level that lies clear of the other bands, so it gets no split-off energy."]}, "run_times": {"this_property": ["r²SCAN single point, 2 runs (15 atoms): 7 s (16 k-points) and 14 s (4×4×4 k-mesh) on 4 vCPUs (AMD EPYC).", "r²SCAN single point with band energies (15 atoms, 16 k-points, bands at 30 k-points): 9 s on 16 vCPUs (AMD EPYC).", "r²SCAN single point with band energies (15 atoms, 16 k-points, bands at 3 k-points): 9 s on 4 vCPUs (AMD EPYC).", "r²SCAN+SOC single point with band energies (15 atoms, 16 k-points, with a search for the band edges over many further k-points): 14 s on 16 vCPUs (AMD EPYC).", "Together these used 8.1 vCPU-minutes."]}}